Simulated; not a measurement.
{"formula": "CsSrLaBr6", "space_group": "P-31c", "property": "orbital make-up of the electronic states", "method": {"name": "r²SCAN+rVV10, with Löwdin's projections of the states", "program": "our DFT code", "known_error": "In our tests on 61 crystals, our DFT code and VASP agreed within 0.05 eV on a centre and 1 point on a share nine times in ten, but another choice of orbitals often changes a share by 10 to 60% of itself, and typically moves a centre by 0.1 eV, or by 0.3 for an early metal's d and 0.7 for a metal's p."}, "notes": ["Our DFT code projects the states on free atoms' orbitals, made orthogonal by Löwdin's method, and our own script averages over energy, so counts and shares are approximate.", "A shell's centre is the mean energy of the middle 80% of its filled states, over all its element's atoms, and its marks are the means around their 10% and 90% points. Its count includes its share of the bonds, so a formally empty shell has one too.", "Energies are from the valence-band top, and states are counted down to −12 eV, or −17 for Cs 5p, La 5d and Br 4p. A shell may have gaps between its marks, so its centre is a mean and needn't be a level. Weight in a distant band can pull a mark far out, and the centre too.", "The shares of the highest filled and the lowest empty state are means over any states that are degenerate with them. Those within 0.3 eV can differ, since a flatter band nearby can outweigh that state.", "The rest of the states lies in shells that aren't named, such as most elements' outer s, or in no orbital, as between the atoms. Most metals' empty p shells aren't projected on, so their neighbours' counts and shares take in part of that weight.", "The empty d shell of Sr is projected on for the shares, and not for the counts.", "The empty d shell of Cs isn't projected on, so the other atoms' shares take in part of that weight.", "The d shells of Sr and La are wide enough to take in part of the neighbours' states, so their weight in the filled states can be too high.", "The f shell of La is empty in the free atom, so its count is mixed in from other states, and its weight in the filled states depends much on the projection.", "r²SCAN puts the empty f levels of La too low, so their share of the lowest empty states can be too high.", "These states are calculated without spin–orbit coupling, which would split Br 4p and Cs 5p.", "The remaining notes are on the crystal's structure and ground state.", "The gap of a halide in r²SCAN+rVV10 is typically 25 to 35% too narrow, by our tests."], "values": {"filled_shells": {"Cs 5p": {"electrons_per_atom": 6.0, "centre_eV": -6.05, "lower_mark_eV": -6.1, "upper_mark_eV": -6.0}, "La 5d": {"electrons_per_atom": 1.6, "centre_eV": null, "lower_mark_eV": null, "upper_mark_eV": -0.7}, "La 4f": {"electrons_per_atom": 0.2, "centre_eV": -0.4, "lower_mark_eV": -0.9, "upper_mark_eV": -0.1}, "Br 4p": {"electrons_per_atom": 5.6, "centre_eV": -0.73, "lower_mark_eV": -1.5, "upper_mark_eV": -0.1}}, "shares_within_0.3_eV_of_the_valence_band_top_percent": {"Br 4p": 96, "La 4f": 1, "Sr 4d": 1, "La 5d": 1, "the rest": 2}, "shares_within_0.3_eV_of_the_conduction_band_bottom_percent": {"La 4f": 97, "Br 4p": 1, "Sr 4d": 1, "the rest": 1}, "shares_of_the_highest_filled_state_percent": {"Br 4p": 97, "La 4f": 1, "the rest": 1}, "shares_of_the_lowest_empty_state_percent": {"La 4f": 99, "Sr 4d": 1, "the rest": 1}}, "structure": {"cell": {"a": 7.881, "c": 14.411}, "sites": [["Cs", "2b", 0, 0, 0], ["Sr", "2c", "1/3", "2/3", 0.25], ["La", "2d", "2/3", "1/3", 0.25], ["Br", "12i", 0.0085, 0.389, 0.6309]], "relaxed_in": "r²SCAN+rVV10", "starting_structure": "a calculated one from the Alexandria database"}, "ground_state": {"method": "r²SCAN+rVV10", "program": "our DFT code", "energy_above_hull_meV_per_atom": 79, "magnetic_order": "none"}, "notes_on_the_results": {"notes": ["Part of La 5d lies far down, among the s bands, which pull its lower mark down to −12.4 eV, and can pull its centre too, which comes out at −2.29 eV, so neither is given as a value.", "The highest energy at which Cs 5p holds most of the states is −6.02 eV, and the next band begins 4.30 eV above that."]}, "run_times": {"this_property": ["Our DFT code, r²SCAN+rVV10 single point with density of states, 2 runs (18 atoms, 48 k-points, 256-point k-mesh for the density of states): 57 s to 1.8 min each on 16 vCPUs (Intel Xeon).", "Of these, the runs added for the analysis of the shells (methods run: r²SCAN+rVV10) used 15 vCPU-minutes.", "Of these, the runs added for the analysis of the band edges (methods run: r²SCAN+rVV10) used 29 vCPU-minutes.", "A calculation may also rest on runs that weren't added for it."]}}